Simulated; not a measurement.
{"case": "Cl as an interstitial at the interface of Ge on Si(110)", "method": "The results below are calculated by density functional theory, and not measured. Each follows the name of its functional. The learned potential PET-MAD relaxed 172 starting structures. From its lowest, the roomiest holes, forms found in other regions and displacements of the best, r²SCAN in our DFT code (PAW, 500 eV, Gaussian smearing of 0.1 eV) relaxed 41 to 0.02 eV/Å on a shifted 3×3 k-mesh, and gave the listed sites' values on 9×6. The cell keeps the clean superlattice's size. HSE06, also in our DFT code, ran on the whole cell at r²SCAN's structures. Its value is its difference from r²SCAN on 3×3, added to r²SCAN's. Taking that on 2×2 instead moves the energies and shifts that are given by up to 0.01 eV. Band edges are the bulk crystal's in the same functional, placed in the cell by the potential at its atoms. For the lower density, only each region's lowest site, and any undistorted rival of a distorted one, were relaxed again by r²SCAN in a wider cell, with spin where they had it and values on 4×4. The meshes leave a change of under about 0.03 eV between the densities unresolved. A site has spin only where a moment is given. Nothing has spin–orbit coupling.", "check_against_measurements": "Eight partition energies, of B, P and As between Si or Ge and SiGe and of Be and Zn at junctions on GaAs and InP, were compared with values worked out from measured concentrations, after scaling to the measured alloy where that differed. r²SCAN had the preferred side right in all eight and missed them by 0.05 eV (root mean square), and HSE06 by 0.07 eV, against 0.12 eV for guessing no preference. Arsenic was tested only against Ge, and the values on Si are means over two ordered alloys, of which that with 25% Ge gave P no preference. No measurement tested the segregation energies to the interface itself, the shifts, the offsets, any interstitial, any other dopant or host, or any other sort of junction.", "numerical_checks": "In 13 cases at such junctions, r²SCAN single points in VASP came within 0.02 eV of our DFT code's for one segregation energy each and any shift, and a finer k-mesh moved those by up to 0.02 eV. A longer search found no lower site for that energy. In eight more, with Li, Na, Cu, Br, Tl, Pb, Sc and Cd, r²SCAN in VASP came within 0.03 eV.", "limits": "This is one ordered interface at 0 K, with one dopant atom in each cell. It has no steps, dislocations, vacancies, clusters or second phases, which can dominate a real sample, and nothing tests whether so much of the dopant would dissolve.", "interface": "Calculated figures here are r²SCAN's, unless another method is named. The cell is a coherent (110) superlattice of 27 Å of Si and 29 Å of Ge, in the diamond structure, at r²SCAN's lattice constant of Si (a = 5.444 Å). The Ge is compressed by 4.1% in the plane. In r²SCAN the clean cell has a gap of only 0.04 eV on a k-mesh through Γ, so a small shift of the bands can move charge between the layers. The strained Ge's own valence and conduction bands overlap slightly in r²SCAN. The atoms and the period were relaxed in r²SCAN from the ideal lattice's sites. No intermixed or stepped interface was tried, and there are no dislocations.", "definitions": "The segregation energy is that of the cell with Cl on the lowest site found at the interface, less that with it on the lowest found in one side's interior, both as an interstitial. It is negative where the dopant prefers the interface, which reaches from about 3.9 Å under the boundary to 4.1 Å over it. The boundary is the height at which Si, below, meets Ge. The energies in sites count from that lowest site at the interface. Every cell is neutral and has one dopant, so in an interior too the dopants form a sheet. Its carriers can pass to the other side, 1 to 2 nm away, so that reference isn't a bulk crystal's at a set Fermi level. The shift is the rise that the dopant gives to the bands of Ge against those of Si, from the electrostatic potential at each side's deep atoms, followed along its slope to the boundary. Only one of the cell's two interfaces is doped. An offset is the edge of Ge less that of Si. Cl was also tried in place of Ge or Si, with DFT only where the potential put that near the lowest. Sites that replace different atoms are compared at the chemical potentials that the crystals Si and Ge set.", "warnings": ["Some of these results are doubtful; see the notes after them."], "dopant_density_in_1e14_per_cm2": 1.59, "segregation_energy_eV": {"from the interior of Si": {"r2SCAN": -0.12, "HSE06": -0.11}, "from the interior of Ge": {"r2SCAN": 0.0, "HSE06": -0.01}}, "band_offset_shift_eV": {"r2SCAN": null, "HSE06": null}, "lowest_site_at_the_interface": {"relaxed_in": "r2SCAN", "place": "the interface", "sort": "as an interstitial", "height_over_the_boundary_A": 2.5, "neighbours": "2 Ge at 2.26 to 2.33 Å", "largest_move_of_another_atom_A": 0.9}, "partition_energy_eV": {"inside Ge less inside Si": {"r2SCAN": -0.12, "HSE06": -0.1}}, "band_offsets_eV": {"r2SCAN": {"clean": {"valence": 0.85, "conduction": 0.02}}, "HSE06": {"clean": {"valence": 0.9, "conduction": -0.02}}}, "at_a_lower_density_in_r2SCAN": {"dopant_density_in_1e14_per_cm2": 0.8, "segregation_energy_eV": {"from the interior of Si": -0.24, "from the interior of Ge": -0.01}, "band_offset_shift_eV": null, "neighbours_at_the_interface": "2 Ge at 2.25 to 2.28 Å"}, "over_all_sorts_of_site_in_r2SCAN": {"lowest_sort": {"at the interface": "in place of Ge", "inside Si": "as an interstitial", "inside Ge": "in place of Ge"}, "segregation_energy_eV": {"from the interior of Si": -0.22, "from the interior of Ge": 0.05}, "band_offset_shift_eV": null}, "sites": [{"relaxed_in": "r2SCAN", "place": "the interior of Si", "sort": "as an interstitial", "height_over_the_boundary_A": -15.6, "neighbours": "2 Si at 2.18 to 2.19 Å", "largest_move_of_another_atom_A": 0.8, "counts_as_the_interface": false, "energy_eV": {"r2SCAN": 0.12, "HSE06": 0.11}}, {"relaxed_in": "r2SCAN", "place": "the interior of Si", "sort": "as an interstitial", "height_over_the_boundary_A": -11.4, "neighbours": "2 Si at 2.18 to 2.19 Å", "largest_move_of_another_atom_A": 0.8, "counts_as_the_interface": false, "energy_eV": {"r2SCAN": 0.12}}, {"relaxed_in": "r2SCAN", "place": "the interface", "sort": "as an interstitial", "height_over_the_boundary_A": -1.5, "neighbours": "2 Si at 2.17 to 2.20 Å", "largest_move_of_another_atom_A": 0.8, "counts_as_the_interface": true, "energy_eV": {"r2SCAN": 0.08}, "band_offset_shift_eV": {"r2SCAN": null}}, {"relaxed_in": "r2SCAN", "place": "the first atomic layer of Ge", "sort": "in place of Ge", "height_over_the_boundary_A": 0.2, "neighbours": "1 Si at 2.12 Å", "replaces_atom": 85, "moved_off_that_site_A": 1.0, "counts_as_the_interface": true, "energy_eV": {"r2SCAN": -0.09, "HSE06": -0.02}, "band_offset_shift_eV": {"r2SCAN": null, "HSE06": null}}, {"relaxed_in": "r2SCAN", "place": "the interface", "sort": "as an interstitial", "height_over_the_boundary_A": 0.5, "neighbours": "1 Si at 2.17 Å and 1 Ge at 2.32 Å", "largest_move_of_another_atom_A": 1.0, "counts_as_the_interface": true, "energy_eV": {"r2SCAN": 0.01, "HSE06": 0.0}, "band_offset_shift_eV": {"r2SCAN": null, "HSE06": null}}, {"relaxed_in": "r2SCAN", "place": "the second atomic layer of Ge", "sort": "in place of Ge", "height_over_the_boundary_A": 2.1, "neighbours": "2 Ge at 2.25 to 2.66 Å", "replaces_atom": 91, "moved_off_that_site_A": 1.1, "largest_move_of_another_atom_A": 0.6, "counts_as_the_interface": true, "energy_eV": {"r2SCAN": -0.04}, "band_offset_shift_eV": {"r2SCAN": null}}, {"relaxed_in": "r2SCAN", "place": "the interface", "sort": "as an interstitial", "height_over_the_boundary_A": 2.5, "neighbours": "2 Ge at 2.26 to 2.33 Å", "largest_move_of_another_atom_A": 0.9, "counts_as_the_interface": true, "energy_eV": {"r2SCAN": 0.0, "HSE06": 0.0}, "band_offset_shift_eV": {"r2SCAN": null, "HSE06": null}}, {"relaxed_in": "r2SCAN", "place": "the interface", "sort": "as an interstitial", "height_over_the_boundary_A": 4.5, "neighbours": "2 Ge at 2.27 to 2.32 Å", "largest_move_of_another_atom_A": 0.9, "counts_as_the_interface": true, "energy_eV": {"r2SCAN": 0.04}, "band_offset_shift_eV": {"r2SCAN": null}}, {"relaxed_in": "r2SCAN", "place": "the interior of Ge", "sort": "in place of Ge", "height_over_the_boundary_A": 12.2, "neighbours": "1 Ge at 2.24 Å", "replaces_atom": 121, "moved_off_that_site_A": 1.2, "largest_move_of_another_atom_A": 0.7, "counts_as_the_interface": false, "energy_eV": {"r2SCAN": -0.14}}, {"relaxed_in": "r2SCAN", "place": "the interior of Ge", "sort": "as an interstitial", "height_over_the_boundary_A": 13.9, "neighbours": "2 Ge at 2.26 to 2.30 Å", "largest_move_of_another_atom_A": 0.9, "counts_as_the_interface": false, "energy_eV": {"r2SCAN": 0.0, "HSE06": 0.01}}], "change_in_an_electrons_potential_energy": {"about": "In r²SCAN, with the dopant on that lowest site: the median over the other atoms in slices of 4 Å, against the deep atoms of Si.", "height_over_the_boundary_A": [-25, -21, -17, -13, -10, -6, -2, 2, 6, 10, 14, 18, 23, 27], "eV": [-0.03, -0.01, 0.01, 0.01, -0.01, -0.07, -0.22, -0.48, -0.36, -0.24, -0.17, -0.12, -0.08, -0.06]}, "why_null": ["For r²SCAN's shift, HSE06's shift, the lower density's shift, the shift over all sorts of site and a shift in sites: the doped cell has a partly filled band or bent bands, so that the shift depends on where it's read."], "structures": {"about": "Cartesian positions in Å, both relaxed in r²SCAN. The doped one has the lowest site at the interface, and began from PET-MAD's relaxed structure. Atoms count from 1.", "cell": [[6.668, 0.0, 0.0], [0.0, 9.4299, 0.0], [0.0, 0.0, 55.6069]], "boundary_z": 26.69, "clean": ["Si -0.008 0.008 0.714", "Si 2.214 3.151 0.714", "Si 4.436 6.295 0.714", "Si 4.455 8.639 0.714", "Si 0.010 2.352 0.714", "Si 2.232 5.495 0.714", "Si 1.113 8.643 2.623", "Si 3.336 2.357 2.623", "Si 5.559 5.500 2.623", "Si 3.331 0.003 2.623", "Si 5.554 3.147 2.623", "Si 1.109 6.290 2.623", "Si 4.445 8.645 4.545", "Si -0.001 2.358 4.545", "Si 2.222 5.502 4.545", "Si -0.001 0.001 4.545", "Si 2.222 3.145 4.545", "Si 4.444 6.288 4.545", "Si 3.334 0.001 6.469", "Si 5.557 3.144 6.469", "Si 1.111 6.287 6.470", "Si 1.111 8.645 6.469", "Si 3.333 2.359 6.469", "Si 5.556 5.502 6.469", "Si -0.001 0.000 8.394", "Si 2.222 3.144 8.394", "Si 4.445 6.287 8.394", "Si 4.444 8.645 8.394", "Si -0.001 2.358 8.394", "Si 2.222 5.501 8.394", "Si 1.110 8.644 10.318", "Si 3.333 2.358 10.318", "Si 5.556 5.501 10.318", "Si 3.333 0.000 10.319", "Si 5.556 3.143 10.319", "Si 1.111 6.287 10.319", "Si 4.444 8.644 12.243", "Si -0.001 2.357 12.243", "Si 2.222 5.501 12.243", "Si 0.000 0.000 12.243", "Si 2.223 3.144 12.243", "Si 4.445 6.287 12.243", "Si 3.333 0.000 14.168", "Si 5.556 3.143 14.168", "Si 1.110 6.286 14.168", "Si 1.110 8.644 14.168", "Si 3.332 2.357 14.168", "Si 5.555 5.501 14.168", "Si -0.001 0.000 16.092", "Si 2.222 3.143 16.092", "Si 4.445 6.287 16.092", "Si 4.444 8.644 16.092", "Si -0.001 2.357 16.092", "Si 2.222 5.501 16.092", "Si 1.110 8.644 18.017", "Si 3.333 2.357 18.017", "Si 5.555 5.500 18.017", "Si 3.333 0.000 18.017", "Si 5.556 3.143 18.016", "Si 1.111 6.286 18.017", "Si 4.444 8.644 19.941", "Si -0.001 2.357 19.941", "Si 2.221 5.500 19.941", "Si -0.001 -0.001 19.941", "Si 2.222 3.143 19.941", "Si 4.444 6.286 19.941", "Si 3.334 0.000 21.865", "Si 5.556 3.143 21.866", "Si 1.110 6.287 21.866", "Si 1.111 8.644 21.865", "Si 3.334 2.357 21.865", "Si 5.556 5.500 21.865", "Si -0.004 0.001 23.787", "Si 2.219 3.144 23.787", "Si 4.442 6.288 23.787", "Si 4.447 8.641 23.787", "Si 0.001 2.354 23.787", "Si 2.224 5.498 23.788", "Si 1.119 8.637 25.697", "Si 3.342 2.350 25.696", "Si 5.565 5.492 25.696", "Si 3.324 0.006 25.696", "Si 5.546 3.148 25.696", "Si 1.101 6.293 25.696", "Ge 4.414 8.664 27.679", "Ge -0.031 2.378 27.678", "Ge 2.192 5.520 27.678", "Ge 0.029 -0.022 27.678", "Ge 2.251 3.121 27.678", "Ge 4.474 6.265 27.678", "Ge 3.356 -0.017 29.737", "Ge 5.579 3.126 29.737", "Ge 1.133 6.270 29.737", "Ge 1.086 8.660 29.737", "Ge 3.309 2.374 29.737", "Ge 5.531 5.516 29.737", "Ge 0.020 -0.015 31.788", "Ge 2.242 3.128 31.788", "Ge 4.465 6.271 31.787", "Ge 4.422 8.659 31.788", "Ge -0.024 2.372 31.788", "Ge 2.199 5.515 31.788", "Ge 1.089 8.659 33.836", "Ge 3.311 2.373 33.836", "Ge 5.534 5.515 33.836", "Ge 3.354 -0.014 33.837", "Ge 5.576 3.128 33.837", "Ge 1.131 6.272 33.836", "Ge 4.422 8.659 35.885", "Ge -0.023 2.372 35.886", "Ge 2.199 5.515 35.885", "Ge 0.019 -0.015 35.885", "Ge 2.242 3.128 35.885", "Ge 4.465 6.272 35.885", "Ge 3.354 -0.015 37.935", "Ge 5.577 3.128 37.935", "Ge 1.131 6.272 37.934", "Ge 1.089 8.659 37.934", "Ge 3.311 2.372 37.935", "Ge 5.533 5.516 37.934", "Ge 0.020 -0.015 39.984", "Ge 2.243 3.128 39.984", "Ge 4.465 6.272 39.984", "Ge 4.423 8.659 39.984", "Ge -0.023 2.372 39.984", "Ge 2.199 5.515 39.984", "Ge 1.089 8.659 42.033", "Ge 3.311 2.372 42.033", "Ge 5.534 5.515 42.033", "Ge 3.354 -0.015 42.033", "Ge 5.577 3.128 42.033", "Ge 1.131 6.272 42.033", "Ge 4.423 8.659 44.082", "Ge -0.022 2.372 44.082", "Ge 2.200 5.516 44.082", "Ge 0.021 -0.015 44.083", "Ge 2.243 3.128 44.082", "Ge 4.466 6.272 44.082", "Ge 3.355 -0.015 46.131", "Ge 5.578 3.128 46.132", "Ge 1.132 6.272 46.132", "Ge 1.090 8.659 46.132", "Ge 3.312 2.372 46.131", "Ge 5.534 5.515 46.131", "Ge 0.022 -0.014 48.181", "Ge 2.244 3.128 48.180", "Ge 4.466 6.272 48.180", "Ge 4.424 8.659 48.180", "Ge -0.021 2.373 48.180", "Ge 2.201 5.516 48.180", "Ge 1.091 8.659 50.229", "Ge 3.313 2.373 50.229", "Ge 5.535 5.516 50.229", "Ge 3.356 -0.015 50.229", "Ge 5.579 3.128 50.229", "Ge 1.133 6.271 50.229", "Ge 4.422 8.661 52.279", "Ge -0.023 2.374 52.279", "Ge 2.199 5.518 52.279", "Ge 0.024 -0.016 52.279", "Ge 2.247 3.127 52.279", "Ge 4.469 6.270 52.279", "Ge 3.365 -0.020 54.339", "Ge 5.587 3.122 54.339", "Ge 1.142 6.266 54.339", "Ge 1.082 8.665 54.339", "Ge 3.305 2.379 54.339", "Ge 5.527 5.522 54.339"], "doped": ["Si -0.017 0.004 0.692", "Si 2.206 3.148 0.691", "Si 4.428 6.291 0.691", "Si 4.450 8.632 0.689", "Si 0.005 2.346 0.688", "Si 2.228 5.489 0.688", "Si 1.116 8.631 2.586", "Si 3.339 2.345 2.586", "Si 5.561 5.488 2.586", "Si 3.330 -0.006 2.590", "Si 5.553 3.137 2.590", "Si 1.107 6.280 2.590", "Si 4.454 8.627 4.497", "Si 0.008 2.341 4.498", "Si 2.231 5.484 4.498", "Si 0.005 -0.014 4.501", "Si 2.228 3.129 4.501", "Si 4.450 6.273 4.501", "Si 3.346 -0.020 6.414", "Si 5.568 3.123 6.416", "Si 1.123 6.266 6.416", "Si 1.126 8.622 6.412", "Si 3.348 2.335 6.413", "Si 5.571 5.478 6.412", "Si 0.018 -0.026 8.329", "Si 2.241 3.117 8.331", "Si 4.463 6.260 8.330", "Si 4.466 8.616 8.325", "Si 0.021 2.329 8.328", "Si 2.243 5.472 8.327", "Si 1.139 8.610 10.240", "Si 3.361 2.323 10.243", "Si 5.584 5.466 10.241", "Si 3.358 -0.032 10.241", "Si 5.581 3.111 10.245", "Si 1.136 6.254 10.245", "Si 4.480 8.604 12.150", "Si 0.034 2.317 12.157", "Si 2.256 5.461 12.156", "Si 0.031 -0.038 12.157", "Si 2.254 3.106 12.161", "Si 4.476 6.249 12.158", "Si 3.371 -0.043 14.065", "Si 5.595 3.099 14.076", "Si 1.149 6.243 14.074", "Si 1.153 8.598 14.067", "Si 3.374 2.312 14.074", "Si 5.598 5.454 14.069", "Si 0.045 -0.050 15.984", "Si 2.267 3.094 15.994", "Si 4.490 6.237 15.985", "Si 4.495 8.592 15.970", "Si 0.048 2.305 15.987", "Si 2.270 5.449 15.986", "Si 1.169 8.586 17.893", "Si 3.389 2.300 17.906", "Si 5.613 5.442 17.895", "Si 3.387 -0.054 17.882", "Si 5.608 3.087 17.906", "Si 1.164 6.232 17.905", "Si 4.515 8.581 19.778", "Si 0.061 2.294 19.821", "Si 2.287 5.435 19.816", "Si 0.062 -0.061 19.809", "Si 2.282 3.082 19.830", "Si 4.506 6.225 19.810", "Si 3.404 -0.060 21.678", "Si 5.622 3.077 21.742", "Si 1.181 6.217 21.736", "Si 1.197 8.566 21.710", "Si 3.402 2.293 21.747", "Si 5.630 5.432 21.721", "Si 0.101 -0.083 23.628", "Si 2.289 3.085 23.674", "Si 4.522 6.224 23.633", "Si 4.556 8.581 23.560", "Si 0.088 2.252 23.637", "Si 2.309 5.436 23.654", "Si 1.259 8.568 25.524", "Si 3.396 2.326 25.607", "Si 5.694 5.332 25.465", "Si 3.407 -0.006 25.414", "Si 5.629 3.021 25.537", "Si 1.191 6.229 25.565", "Ge 4.873 8.366 26.895", "Ge -0.026 2.367 27.602", "Ge 2.259 5.536 27.592", "Ge 0.261 -0.018 27.525", "Ge 2.270 3.111 27.615", "Ge 4.621 6.028 27.443", "Ge 2.863 0.314 30.474", "Ge 5.596 3.114 29.715", "Ge 1.187 6.295 29.699", "Ge 0.842 8.677 29.798", "Ge 3.265 2.543 29.771", "Ge 5.568 5.528 29.665", "Ge -0.178 0.038 31.882", "Ge 2.186 3.245 31.852", "Ge 4.444 6.317 31.770", "Ge 4.252 8.701 32.170", "Ge -0.070 2.426 31.823", "Ge 2.153 5.624 31.836", "Ge 0.947 8.729 33.929", "Ge 3.250 2.443 33.902", "Ge 5.480 5.576 33.856", "Ge 3.199 0.062 34.146", "Ge 5.524 3.184 33.881", "Ge 1.075 6.350 33.895", "Ge 4.334 8.698 36.100", "Ge -0.084 2.435 35.942", "Ge 2.140 5.583 35.945", "Ge -0.087 0.049 35.988", "Ge 2.182 3.197 35.951", "Ge 4.414 6.317 35.932", "Ge 3.265 0.043 38.100", "Ge 5.521 3.178 37.996", "Ge 1.073 6.328 37.995", "Ge 1.008 8.713 38.019", "Ge 3.253 2.429 37.997", "Ge 5.479 5.562 37.985", "Ge -0.049 0.032 40.064", "Ge 2.188 3.180 40.042", "Ge 4.412 6.315 40.036", "Ge 4.361 8.699 40.103", "Ge -0.075 2.417 40.040", "Ge 2.145 5.565 40.038", "Ge 1.034 8.698 42.096", "Ge 3.263 2.414 42.082", "Ge 5.486 5.553 42.077", "Ge 3.293 0.029 42.126", "Ge 5.528 3.168 42.084", "Ge 1.081 6.313 42.084", "Ge 4.378 8.690 44.148", "Ge -0.064 2.405 44.123", "Ge 2.157 5.550 44.122", "Ge -0.029 0.020 44.136", "Ge 2.198 3.165 44.125", "Ge 4.421 6.305 44.122", "Ge 3.312 0.015 46.181", "Ge 5.539 3.157 46.165", "Ge 1.092 6.301 46.164", "Ge 1.051 8.685 46.169", "Ge 3.276 2.400 46.161", "Ge 5.498 5.541 46.159", "Ge -0.014 0.008 48.208", "Ge 2.210 3.152 48.202", "Ge 4.433 6.294 48.201", "Ge 4.393 8.678 48.210", "Ge -0.051 2.393 48.200", "Ge 2.170 5.536 48.200", "Ge 1.065 8.673 50.240", "Ge 3.289 2.387 50.237", "Ge 5.511 5.530 50.236", "Ge 3.327 0.002 50.247", "Ge 5.551 3.144 50.240", "Ge 1.105 6.288 50.240", "Ge 4.404 8.668 52.280", "Ge -0.041 2.382 52.276", "Ge 2.181 5.525 52.276", "Ge 0.002 -0.006 52.281", "Ge 2.226 3.137 52.279", "Ge 4.448 6.280 52.278", "Ge 3.349 -0.017 54.329", "Ge 5.573 3.126 54.327", "Ge 1.127 6.269 54.327", "Ge 1.071 8.666 54.325", "Ge 3.294 2.380 54.323", "Ge 5.516 5.523 54.323", "Cl 4.172 8.497 29.115"]}, "notes_on_the_results": {"warnings": ["Inside Ge, r²SCAN puts Cl 0.14 eV lower in place of Ge, so the main value from there isn't counted from its lowest site."]}, "run_times": ["r²SCAN relaxation in our DFT code, 45 runs (168 to 169 atoms): 146 to 682 s each on 16 vCPUs (AMD EPYC, Intel Xeon).", "search of the dopant's sites with the learned potential PET-MAD (168 atoms): 868 s on 16 vCPUs (AMD EPYC).", "r²SCAN single point in our DFT code, 24 runs (2 to 169 atoms): 4 to 653 s each on 16 vCPUs (AMD EPYC, Intel Xeon).", "r²SCAN relaxation in our DFT code, 10 runs (169 to 337 atoms): 156 to 677 s each on 32 vCPUs (AMD EPYC).", "r²SCAN single point in our DFT code, 15 runs (168 to 337 atoms): 218 to 716 s each on 32 vCPUs (AMD EPYC).", "HSE06 single point in our DFT code, 6 runs (168 to 169 atoms): 171 to 402 s each on 60 vCPUs (AMD EPYC, Intel Xeon).", "HSE06 single point in our DFT code, 6 runs (168 to 169 atoms): 98 to 169 s each on 32 vCPUs (AMD EPYC, Intel Xeon).", "HSE06 single point in our DFT code (2 atoms): 10 s on 16 vCPUs (AMD EPYC).", "r²SCAN band edges of a bulk crystal in our DFT code, 4 runs (2 atoms): 4 to 11 s each on 16 vCPUs (AMD EPYC).", "HSE06 band edges of a bulk crystal in our DFT code, 2 runs (2 atoms): 6 to 9 s each on 16 vCPUs (AMD EPYC)."]}